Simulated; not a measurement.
{"formula": "CsH2PO4", "space_group": "P2_1/c", "property": "electric field gradients and quadrupole couplings", "method": {"name": "r²SCAN", "program": "dft", "known_error": "In our tests on 74 crystals, 83 quadrupole couplings of various elements lay typically 10% from the measured ones, and within 25% four times in five, though small ones can be far off."}, "notes": ["The gradients are for atoms at rest. Vzz is the tensor's principal value of largest size. A coupling is the size of eQVzz/h, for the isotope's tabulated quadrupole moment Q (Stone, IAEA, INDC(NDS)-0833, 2021). A site's number counts its element's sites in the structure's order.", "Our tests had no ²H. Where water or a CH₃, NH₃ or NH₄ group turns, a measured coupling is an average, and can be far smaller.", "The remaining notes are on the crystal's structure and ground state.", "The gap in r²SCAN is typically 20 to 30% too narrow, by our tests."], "caution": "Some of these results are doubtful; see the notes after them.", "structure": {"cell": {"a": 4.917, "b": 6.309, "c": 15.835, "beta": 107.21}, "sites": [["Cs", "4e", 0.2416, 0.2482, 0.3826], ["H", "4e", 0.1772, 0.7425, 0.4271], ["H", "4e", 0.4581, 0.0178, 0.7361], ["P", "4e", 0.2902, 0.236, 0.1311], ["O", "4e", 0.0002, 0.2458, 0.054], ["O", "4e", 0.2817, 0.0525, 0.6841], ["O", "4e", 0.2916, 0.0448, 0.1891], ["O", "4e", 0.4756, 0.7433, 0.412]], "relaxed_in": "r²SCAN", "starting_structure": "a calculated one from the Materials Project"}, "values": {"sites": {"Cs": {"Vzz_1e21_V_per_m2": -1.09, "asymmetry": 0.55, "isotope": "133Cs", "quadrupole_coupling_size_MHz": 0.091, "highest_NQR_line_MHz": 0.019}, "H1": {"Vzz_1e21_V_per_m2": 2.61, "asymmetry": 0.1, "isotope": "2H", "quadrupole_coupling_size_MHz": 0.18, "highest_NQR_line_MHz": 0.14}, "H2": {"Vzz_1e21_V_per_m2": 1.94, "asymmetry": 0.11, "isotope": "2H", "quadrupole_coupling_size_MHz": 0.134, "highest_NQR_line_MHz": 0.104}, "P": {"Vzz_1e21_V_per_m2": -3.77, "asymmetry": 0.73}, "O1": {"Vzz_1e21_V_per_m2": 11.5, "asymmetry": 0.8, "Vzz_axis": "at 33° to the line to its nearest atom, an H", "isotope": "17O", "quadrupole_coupling_size_MHz": 7.15, "highest_NQR_line_MHz": 1.95}, "O2": {"Vzz_1e21_V_per_m2": 11.0, "asymmetry": 0.79, "Vzz_axis": "at 35° to the line to its nearest atom, an H", "isotope": "17O", "quadrupole_coupling_size_MHz": 6.8, "highest_NQR_line_MHz": 1.86}, "O3": {"Vzz_1e21_V_per_m2": 8.24, "asymmetry": 0.31, "Vzz_axis": "towards a neighbouring P", "isotope": "17O", "quadrupole_coupling_size_MHz": 5.1, "highest_NQR_line_MHz": 1.5}, "O4": {"Vzz_1e21_V_per_m2": 8.85, "asymmetry": 0.14, "Vzz_axis": "towards a neighbouring P", "isotope": "17O", "quadrupole_coupling_size_MHz": 5.48, "highest_NQR_line_MHz": 1.64}}}, "ground_state": {"method": "r²SCAN", "program": "dft", "energy_above_hull_meV_per_atom": 0, "magnetic_order": "none"}, "notes_on_the_results": {"notes": ["By Löwdin's projections, O1's p orbital along the axis of Vzz holds 1.47 electrons, and the two across it 1.79 each on average; O2's p orbital along the axis of Vzz holds 1.48 electrons, and the two across it 1.79 each on average; O4's p orbital along the axis of Vzz holds 1.55 electrons, and the two across it 1.78 each on average. These counts move charge from anions to cations, so they compare only between sites with like neighbours, and to about 0.03 electron. In our tests such counts followed large changes of a gradient, but not always those of about 10%.", "Where the asymmetry is near 1, Vzz's sign and axis say little."]}, "run_times": {"this_property": ["r²SCAN single point with electric field gradients (32 atoms, 84 k-points): 12 s on 16 vCPUs (AMD EPYC).", "r²SCAN single point (32 atoms, 84 k-points): 17 s on 16 vCPUs (AMD EPYC).", "Together these used 7.7 vCPU-minutes."]}}